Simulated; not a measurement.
{"material": "amorphous Hf₇₃Lu₂₇ oxide", "nominal_atomic_percent": {"Hf": 25.48, "Lu": 9.42, "O": 65.1}, "how_its_cells_were_made": "The learned potential PET-MAD-S 1.6 cooled 6 melts of about 102 atoms (starting temperature 4200 to 4500 K) at 93 to 99 K/ps, with its pressure corrected to DFT's, to 45% of their starting temperature, and then to 300 K in a few ps. VASP, in r²SCAN+rVV10 without spin, then relaxed each glass's atoms and volume at 0 K. Springs kept the hot anions from pairing. So fast a quench leaves more disorder than a real glass has, and the composition may really crystallise or unmix.", "cells": 6, "density": {"method": "The volume that VASP's r²SCAN+rVV10 gave after the learned potential's quench.", "known_error": "It was 4% from the measured density (root mean square) in 45 oxide glasses and dense films.", "g_per_cm3": 9.27}, "thermal_conductivity": {"method": "Calculated by the harmonic theory of Allen and Feldman, in r²SCAN+rVV10 without spin, by our plane-wave PAW DFT code. That relaxed each cell's atoms again at its volume, to 0.003 eV/Å, and found its force constants by perturbation theory, at 500 eV and Γ. They were interpolated to 4×4×4 wavevectors, with the long-ranged forces of the Born charges. A mode's diffusivity sums its couplings to the others by the heat flux, and we gave that sum's delta function a Gaussian's standard deviation of 1 to 1.1 meV, which is four spacings of the lower half of the modes. The modes have Bose–Einstein statistics, and the structure is frozen at every temperature. Anharmonicity, the long free paths of sound waves, any electrons' heat and a film's interfaces are left out.", "known_error": "It usually reads low, and it failed its check on films. For about 55 bulk oxide glasses at room temperature, it gave a median 0.8 of the measured value, and 0.65 to 1.1 for eight in ten. About a quarter of those were measured as diffusivities, which we multiplied by our own heat capacities. For 19 oxide and nitride films the median was 0.8 too, but that range was 0.5 to 1.6, and it predicted the changes between one laboratory's films no better than assuming none. In–Zn and In–Ga–Zn oxides read 0.45 to 0.75, and no oxide of Hf or Zr could be checked. Other temperatures are nearly unchecked, and the cold values can be much lower still, as Si₃N₄'s was at 100 K.", "numerical_tests": "In tests on three to fourteen oxide cells each, other k-points, a higher cutoff or HSE06 moved the value at 300 K by under 2%. Twice the atoms moved Al₂O₃'s by 2%, and SiO₂'s by −1 ± 8%. VASP's force constants, with our own sum, agreed within 3% in two cells.", "at_300_k_w_per_m_k": 0.792, "its_standard_error_over_the_cells": 0.02, "by_cell_at_300_k_w_per_m_k": {"1": 0.797, "2": 0.815, "3": 0.852, "4": 0.749, "5": 0.778, "6": 0.758}, "thermal_diffusivity_at_300_k_mm2_per_s": 0.321, "by_temperature_w_per_m_k": {"100 K": 0.404, "150 K": 0.548, "200 K": 0.656, "250 K": 0.735, "300 K": 0.792, "400 K": 0.862, "500 K": 0.901, "600 K": 0.924}}, "minimum_thermal_conductivity": {"method": "Cahill and Pohl's formula, for comparison, with the speeds of sound from Voigt's averages of VASP's r²SCAN+rVV10 elastic constants. For those a learned potential proposed how the ions follow a strain.", "known_error": "For about 75 oxides and nitrides, the value at 300 K was a median 1.0 times the measured one, and 0.7 to 1.6 for eight in ten. Such cells' Young's moduli average about a fifth under the measured ones, so the speeds are probably a tenth low.", "longitudinal_and_transverse_speeds_km_per_s": [4.5, 2.39], "at_300_k_w_per_m_k": 0.86, "at_high_temperature_w_per_m_k": 0.94}, "thermodynamics": {"method": "Our harmonic sums over the same r²SCAN+rVV10 modes of our DFT code, at constant volume.", "known_error": "They weren't checked against measurements. They leave out anharmonicity, expansion, the glass transition and the configurational entropy.", "heat_capacity_j_per_g_k": {"100 K": 0.118, "150 K": 0.171, "200 K": 0.213, "250 K": 0.243, "300 K": 0.266, "400 K": 0.294, "500 K": 0.31, "600 K": 0.32}, "vibrational_entropy_at_300_k_j_per_k_and_mole_of_atoms": 21.5, "zero_point_energy_mev_per_atom": 64.7}, "vibrations": {"method": "Our sums over the same harmonic r²SCAN+rVV10 modes and Allen–Feldman diffusivities of our DFT code, with the cells pooled. A participation ratio is 1 where all atoms share a mode's energy equally.", "known_error": "They weren't checked against measurements. In four cells of various glasses, VASP's wavenumbers agreed within about 5 cm⁻¹ (root mean square). So small a cell describes the lowest band poorly, and overstates a localised mode's participation ratio.", "columns": ["per cent of the modes", "their mean diffusivity in mm²/s", "per cent of the conductivity at 300 K", "their mean participation ratio at Γ", "per cent of the infrared intensity at Γ, by the Born charges of every cell"], "by_wavenumber_per_cm": {"0 to 50": [2.2, 0.712, 6.3, 0.19, 0.1], "50 to 100": [9.7, 0.429, 16.7, 0.25, 0.8], "100 to 150": [11.1, 0.379, 16.5, 0.27, 1.6], "150 to 200": [9.6, 0.31, 11.4, 0.32, 3.3], "200 to 250": [7.8, 0.213, 6.1, 0.34, 5.6], "250 to 300": [6.2, 0.255, 5.5, 0.3, 12.7], "300 to 350": [6.4, 0.292, 6.2, 0.3, 15.9], "350 to 400": [6.9, 0.299, 6.4, 0.31, 14.2], "400 to 450": [6.8, 0.302, 6.0, 0.3, 12.9], "450 to 500": [6.9, 0.29, 5.3, 0.3, 9.8], "500 to 550": [6.3, 0.285, 4.4, 0.29, 6.5], "550 to 600": [6.0, 0.279, 3.7, 0.27, 6.6], "600 to 650": [3.9, 0.285, 2.3, 0.25, 4.2], "650 to 700": [3.3, 0.281, 1.6, 0.24, 1.9], "700 to 750": [3.2, 0.228, 1.2, 0.21, 1.7], "750 to 800": [2.4, 0.131, 0.4, 0.12, 1.1], "800 to 850": [0.9, 0.049, 0.1, 0.06, 0.6], "850 to 900": [0.3, 0.073, 0.0, 0.03, 0.6]}}, "dielectric_response": {"method": "Perturbation theory in r²SCAN+rVV10 by our DFT code, on a shifted 2×2×2 mesh, with the ions' part from the harmonic modes at Γ. One soft mode can dominate that part in a cell, so these are medians over every cell.", "known_error": "These weren't themselves checked against measurements. In 356 oxide cells both constants were a median 2% above those of a method in VASP, whose static constant erred by about 25% against measured oxides. That one was 1.6 to 1.8 times too high for five of nine films with much La or Zr, and only 0.4 to 0.6 of the four highest measured constants, those of Nb₂O₅, SrTa₂O₆, LaLuO₃ and a bismuth borate.", "electronic_dielectric_constant": 4.19, "static_dielectric_constant": 18.1, "mean_born_charges_e": {"Hf": 4.9, "Lu": 3.76, "O": -2.46}}, "run_times": ["r²SCAN+rVV10 relaxation, perturbation theory with a field and Allen–Feldman sums in our DFT code, 6 runs (98 to 103 atoms): 962 to 1,065 s each on 16 vCPUs (AMD EPYC)."]}